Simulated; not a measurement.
{"formula": "Ga7AlAs8", "space_group": "F-43m", "property": "a dopant's or impurity's charge states, levels and formation energy", "of": {"defect": "Bi on Al's site"}, "series": ["Guests on Al's site in Ga7AlAs8 (F-43m)", "Bi on Al's site in different crystals"], "results": {"r²SCAN": {"method": {"name": "r²SCAN supercell at one k-point, searched from several starting structures in PBEsol, corrected for its size, and set against HSE06's band edges, with the energies of the states that are stable or nearly so from a larger supercell of 128 atoms at four k-points", "program": "VASP 6.6.1 for the supercells and the alignment of the band edges, and our DFT code for the host's permittivities, gap in HSE06 and competing phases, with our own scripts for the search, the relaxations and the size correction", "known_error": "As it's run here, against 16 measured levels of s and p elements on a site (12 in Si or Ge), this method was 0.09 eV off on average, or 7% of the gap (34% at worst), where guessing mid-gap is 31% off. That passed our mark. It gave no value for 2 more. The tests of the method as it's run here weren't blind: the calculation, and our rules for which values count, were refined after results on those cases had been seen, though nothing was fitted to them. Formation energies were checked only for 8 interstitial 3d metals in Si, and were 0.43 eV (16%) from measured ones on average, and mostly too low.", "formation_energies": "They are VASP's, all lowered by 0.02 eV, which is our DFT code's difference from it on single points at a charge of +1, each with its own elements. That is because VASP's PAW files here are lighter."}, "values": {"host_band_gap_in_HSE06_eV": 1.48, "stable_charges": [2, 1, 0], "further_charges_may_be_stable": true, "transition_levels": [{"charges": "+2/+1", "above_valence_band_eV": 0.3, "below_conduction_band_eV": 1.18}, {"charges": "+1/0", "above_valence_band_eV": 0.87, "below_conduction_band_eV": 0.61}], "formation_energy_with_fermi_level_at_valence_band_top_eV": {"+2": 0.68, "+1": 0.98, "0": 1.85}, "formation_energy_with_fermi_level_in_mid_gap_eV": 1.72, "growth_for_these_energies": {"favours_the_defect": "most", "chemical_potentials_from_elements_at_0_K_eV": {"Bi": 0.0, "Al": -1.2}, "in_equilibrium_with": ["solid BiAs (structure by analogy)", "solid AlAs from the Materials Project"]}, "unpaired_electrons": {"+2": 0, "+1": 1, "0": 0}}, "bader_charges": {"method": "Bader's partition of r²SCAN's density in our DFT code, on VASP's structures and spins, in units of e. They are usually much smaller than formal charges.", "by_the_cell's_charge": {"+2": {"guest": 0.6, "atom_that_it_replaces": 2.1, "nearest_neighbours": [{"element": "As", "count": 4, "mean_charge": -0.59, "in_the_perfect_crystal": -1.11}]}, "+1": {"guest": 0.64, "atom_that_it_replaces": 2.1, "nearest_neighbours": [{"element": "As", "count": 4, "mean_charge": -0.68, "in_the_perfect_crystal": -1.11}]}, "0": {"guest": 0.69, "atom_that_it_replaces": 2.1, "nearest_neighbours": [{"element": "As", "count": 4, "mean_charge": -0.77, "in_the_perfect_crystal": -1.11}]}}}, "second_code": {"method": "Our DFT code repeated the stable states in r²SCAN as single points on VASP's structures and spins, with its own PAW files and its own energies of the elements. It then searched each for a lower electronic state, with the spin free and the atoms held. The structures, the band edges, any change in a larger supercell and any hydrogen-like estimate are taken from the first calculation, so those aren't checked.", "levels_above_valence_band": {"(+2/+1)": {"VASP_eV": 0.3, "dft_eV": 0.32, "difference_as_percent_of_the_gap": 0.9}, "(+1/0)": {"VASP_eV": 0.87, "dft_eV": 0.88, "difference_as_percent_of_the_gap": 0.8}}, "formation_energy_from_the_elements_in_mid_gap": {"VASP_eV": 2.94, "dft_eV": 2.92, "difference_as_percent": -0.6}, "search_by_charge": {"+2": "It found no state more than 0.05 eV lower.", "+1": "It found no state more than 0.05 eV lower.", "0": "It found no state more than 0.05 eV lower."}}, "g0w0": {"method": "Our DFT code ran G₀W₀ from r²SCAN, without spin–orbit coupling, on the host's own cell, with a k-mesh of 2×2×2, and on the defect's closed shells, with the supercell's 64 sites and one k-point. A closed shell's quasiparticle gives the level with the atoms held, and our own code corrects that for the cell's size, taking its charge as a point. VASP's energy of the relaxation that follows is added where an electron leaves, and subtracted where one arrives. A level that takes several electrons at once is the mean of its steps. These levels weren't converged in the cell's size or checked against measurements, and a d or f level can depend strongly on the functional from which G₀W₀ starts.", "host's_gap_eV": 1.55, "levels": {"(+2/+1)": {"r²SCAN's_level_as_percent_of_HSE06's_gap": 20, "G₀W₀'s_level_above_its_valence_band_eV": 0.41, "as_percent_of_its_gap": 26, "steps": [{"from_charge": 2, "to_charge": 1, "G₀W₀'s_level_with_the_atoms_held_eV": 0.55, "r²SCAN's_relaxation_energy_eV": 0.14, "change_in_a_larger_supercell_eV": -0.01}]}, "(+1/0)": {"r²SCAN's_level_as_percent_of_HSE06's_gap": 59, "G₀W₀'s_level_above_its_valence_band_eV": 0.92, "as_percent_of_its_gap": 60, "steps": [{"from_charge": 0, "to_charge": 1, "G₀W₀'s_level_with_the_atoms_held_eV": 0.64, "r²SCAN's_relaxation_energy_eV": 0.18, "change_in_a_larger_supercell_eV": 0.1}]}}}}, "HSE06": {"method": {"name": "HSE06 supercell at one k-point, with the atoms relaxed from where r²SCAN left them after a search in PBEsol, and corrected for its size, with r²SCAN's changes of energy in a larger supercell of 128 atoms at four k-points", "program": "Our DFT code, after the semilocal runs in VASP 6.6.1, with our own scripts for the search, the relaxations and the size correction", "known_error": "As it's run here, against 18 measured levels of s and p elements on a site (13 in Si or Ge), this method was 0.08 eV off on average, or 9% of the gap (36% at worst), and mostly too high, where guessing mid-gap is 32% off. That passed our mark. The tests of the method as it's run here weren't blind: the calculation, and our rules for which values count, were refined after results on those cases had been seen, though nothing was fitted to them."}, "values": {"host_band_gap_eV": 1.48, "stable_charges": [2, 1, 0], "further_charges_may_be_stable": true, "transition_levels": [{"charges": "+2/+1", "above_valence_band_eV": 0.41, "below_conduction_band_eV": 1.07}, {"charges": "+1/0", "above_valence_band_eV": 0.92, "below_conduction_band_eV": 0.57}]}}, "DD-RSH-CAM": {"method": {"name": "DD-RSH-CAM supercell at one k-point, with the atoms relaxed from where r²SCAN left them after a search in PBEsol, and corrected for its size, with r²SCAN's changes of energy in a larger supercell of 128 atoms at four k-points", "program": "Our DFT code, after the semilocal runs in VASP 6.6.1, with our own scripts for the search, the relaxations and the size correction", "known_error": "As it's run here, against 16 measured levels of s and p elements on a site (13 in Si or Ge), this method was 0.10 eV off on average, or 10% of the gap (42% at worst), and mostly too high, where guessing mid-gap is 31% off. That passed our mark. It gave no value for 2 more. The tests of the method as it's run here weren't blind: the calculation, and our rules for which values count, were refined after results on those cases had been seen, though nothing was fitted to them."}, "values": {"host_band_gap_eV": 1.71, "stable_charges": [2, 1, 0], "further_charges_may_be_stable": true, "transition_levels": [{"charges": "+2/+1", "above_valence_band_eV": 0.46, "below_conduction_band_eV": 1.25}, {"charges": "+1/0", "above_valence_band_eV": 0.94, "below_conduction_band_eV": 0.76}]}}}, "formation_energy_from_the_elements_in_mid_gap": {"about": "The guest comes from its element at 0 K, and any atom that it replaces returns to its own, so no compound limits their chemical potentials. The Fermi level is in the middle of HSE06's gap, and each method has its own lowest charge there. The elements have r²SCAN's structures and magnetic orders in each method, but for weak moments and moves worth under 0.05 eV, and any change that r²SCAN found in a larger supercell is added in each. Unless it's noted otherwise, the r²SCAN and rev-vdW-DF2 values are VASP's, shifted by our DFT code's difference from it on single points in r²SCAN. The HSE06 value comes from the same code and supercells as its levels, with no dispersion forces. The rev-vdW-DF2 value comes from single points in VASP on r²SCAN's structures and spins, at each charge within 0.5 eV of the lowest in r²SCAN. HSE06's and rev-vdW-DF2's formation energies haven't been checked against measurements.", "r²SCAN": {"program": "VASP, shifted towards our DFT code", "charge": 1, "energy_eV": 2.92}, "HSE06": {"program": "our DFT code", "charge": 1, "energy_eV": 2.98, "by_charge_with_fermi_level_at_valence_band_top_eV": {"+2": 1.82, "+1": 2.23, "0": 3.15}}, "rev-vdW-DF2": {"program": "VASP, shifted towards our DFT code", "charge": 1, "energy_eV": 2.81}, "agreement": {"on_the_sign": "they agree", "spread_eV": 0.17, "spread_as_percent_of_the_mean_size": 6}}, "explaining_quantities": {"about": "These are for the first supercell, and the charges that came out stable, except those whose energy is only an estimate. Each functional relaxes from the last one's structure, and stops once it's predicted to gain under 8 meV more (16 in r²SCAN, after its first step), so distances may be a few hundredths of an Å off its own minimum, or still the last one's. One k-point can split bonds that should be equal, by as much as 6% for a soft centre in a narrow gap, and so a splitting of that size doesn't show a real distortion. A guest's move off its site may be false too. Orbitals are Kohn–Sham ones at the supercell's one k-point, which misses the band edges, and count from that functional's own valence-band top with no correction for the cell's charge, so they aren't transition levels. The nearest atoms needn't all be bonded.", "host_band_edges_on_r²SCAN's_structure_with_the_mean_potentials_aligned": {"r²SCAN": {"valence_band_top_eV": 0.0, "conduction_band_bottom_eV": 1.06}, "HSE06": {"valence_band_top_eV": -0.17, "conduction_band_bottom_eV": 1.31}}, "host_static_permittivity_in_r²SCAN_principal_values": [13.1, 13.1, 13.1], "r²SCAN": {"moments_and_shares": "within VASP's atomic spheres", "nearest_atoms_of_the_replaced_atom_Å": {"As": [2.45, 2.45, 2.45, 2.45]}, "by_charge": {"+2": {"no_atom_moved_in_this_functional": true, "nearest_atoms_Å": {"As": [2.7, 2.7, 2.7, 2.7]}, "guest_off_its_site_Å": 0.07, "largest_move_of_a_host_atom_Å": 0.32, "the_cell's_moment_μB": 0, "highest_filled_orbital": {"eV": -0.29, "percent_on_the_guest": 1}, "lowest_empty_orbital": {"eV": 0.51, "percent_on_the_guest": 17}}, "+1": {"no_atom_moved_in_this_functional": true, "nearest_atoms_Å": {"As": [2.74, 2.74, 2.74, 2.74]}, "guest_off_its_site_Å": 0.02, "largest_move_of_a_host_atom_Å": 0.3, "the_cell's_moment_μB": 1, "moment_on_the_guest_μB": 0.0, "highest_filled_orbital": {"eV": 0.38, "percent_on_the_guest": 16}, "lowest_empty_orbital": {"eV": 0.8, "percent_on_the_guest": 16}}, "0": {"nearest_atoms_Å": {"As": [2.76, 2.77, 2.77, 2.77]}, "guest_off_its_site_Å": 0.25, "largest_move_of_a_host_atom_Å": 0.4, "the_cell's_moment_μB": 0, "highest_filled_orbital": {"eV": 0.57, "percent_on_the_guest": 16}, "lowest_empty_orbital": {"eV": 1.55, "percent_on_the_guest": 0}}}}, "HSE06": {"moments_and_shares": "Hirshfeld's and Voronoi's, in our DFT code", "nearest_atoms_of_the_replaced_atom_Å": {"As": [2.45, 2.45, 2.45, 2.45]}, "by_charge": {"+2": {"nearest_atoms_Å": {"As": [2.66, 2.66, 2.66, 2.67]}, "guest_off_its_site_Å": 0.05, "largest_move_of_a_host_atom_Å": 0.27, "the_cell's_moment_μB": 0, "highest_filled_orbital": {"eV": -0.32, "percent_on_the_guest": 1}, "lowest_empty_orbital": {"eV": 0.96, "percent_on_the_guest": 11}}, "+1": {"nearest_atoms_Å": {"As": [2.71, 2.72, 2.72, 2.73]}, "guest_off_its_site_Å": 0.01, "largest_move_of_a_host_atom_Å": 0.28, "the_cell's_moment_μB": 1, "moment_on_the_guest_μB": 0.06, "highest_filled_orbital": {"eV": 0.5, "percent_on_the_guest": 11}, "lowest_empty_orbital": {"eV": 1.16, "percent_on_the_guest": 11}}, "0": {"nearest_atoms_Å": {"As": [2.74, 2.75, 2.75, 2.75]}, "guest_off_its_site_Å": 0.23, "largest_move_of_a_host_atom_Å": 0.37, "the_cell's_moment_μB": 0, "highest_filled_orbital": {"eV": 0.67, "percent_on_the_guest": 11}, "lowest_empty_orbital": {"eV": 1.97, "percent_on_the_guest": 0}}}}, "DD-RSH-CAM": {"moments_and_shares": "Hirshfeld's and Voronoi's, in our DFT code", "nearest_atoms_of_the_replaced_atom_Å": {"As": [2.44, 2.44, 2.44, 2.44]}, "by_charge": {"+2": {"nearest_atoms_Å": {"As": [2.67, 2.67, 2.67, 2.68]}, "guest_off_its_site_Å": 0.05, "largest_move_of_a_host_atom_Å": 0.29, "the_cell's_moment_μB": 0, "highest_filled_orbital": {"eV": -0.32, "percent_on_the_guest": 1}, "lowest_empty_orbital": {"eV": 1.04, "percent_on_the_guest": 11}}, "+1": {"no_atom_moved_in_this_functional": true, "nearest_atoms_Å": {"As": [2.73, 2.73, 2.73, 2.73]}, "guest_off_its_site_Å": 0.02, "largest_move_of_a_host_atom_Å": 0.3, "the_cell's_moment_μB": 1, "moment_on_the_guest_μB": 0.07, "highest_filled_orbital": {"eV": 0.51, "percent_on_the_guest": 11}, "lowest_empty_orbital": {"eV": 1.23, "percent_on_the_guest": 11}}, "0": {"nearest_atoms_Å": {"As": [2.75, 2.76, 2.76, 2.76]}, "guest_off_its_site_Å": 0.26, "largest_move_of_a_host_atom_Å": 0.39, "the_cell's_moment_μB": 0, "highest_filled_orbital": {"eV": 0.66, "percent_on_the_guest": 11}, "lowest_empty_orbital": {"eV": 2.08, "percent_on_the_guest": 0}}}}}, "structure": {"host": {"relaxed_in": "r²SCAN", "relaxed_by": "our DFT code", "cell": {"a": 11.34}, "sites": [["Ga", "4a", 0, 0, 0], ["Ga", "24g", 0.0002, 0.25, 0.25], ["Al", "4b", 0.5, 0.5, 0.5], ["As", "16e", 0.3751, 0.3751, 0.3751], ["As", "16e", 0.875, 0.875, 0.875]], "starting_structure": "an ordered model of a disordered alloy, made by putting other elements into a structure from the Materials Project or the Crystallography Open Database and relaxing it with the learned potential PET-OMat"}, "defect_in_r²SCAN": {"supercell_vectors_Å": [[0.0, 11.34, 0.0], [-11.34, 0.0, 0.0], [0.0, 0.0, 11.34]], "the_16_nearest_atoms_from_the_guest_by_charge_Å": {"+2": [["As", -1.59, -1.59, -1.49], ["As", -1.59, 1.48, 1.59], ["As", 1.49, -1.59, 1.59], ["As", 1.56, 1.56, -1.56], ["Ga", 2.87, -0.08, -2.87], ["Ga", 2.87, 2.87, 0.08], ["Ga", -0.08, 2.87, -2.87], ["Ga", 2.84, 0.0, 2.92], ["Ga", -2.92, 0.0, -2.84], ["Ga", 0.0, 2.84, 2.92], ["Ga", 2.84, -2.92, 0.0], ["Ga", -2.92, 2.85, 0.0], ["Ga", 0.0, -2.92, -2.85], ["Ga", -2.93, -2.92, 0.1], ["Ga", -0.1, -2.93, 2.93], ["Ga", -2.93, -0.1, 2.93]], "+1": [["As", -1.57, 1.6, 1.57], ["As", 1.61, -1.58, 1.55], ["As", 1.58, 1.57, -1.59], ["As", -1.56, -1.57, -1.61], ["Ga", -2.87, -0.03, 2.86], ["Ga", -0.01, -2.88, 2.86], ["Ga", -2.86, -2.88, 0.0], ["Ga", 0.04, 2.89, 2.88], ["Ga", 2.91, 0.02, 2.87], ["Ga", 2.9, 2.88, 0.01], ["Ga", -2.88, 2.9, -0.04], ["Ga", -0.02, 2.88, -2.9], ["Ga", -2.88, 0.02, -2.91], ["Ga", 2.9, -0.04, -2.9], ["Ga", 2.91, -2.89, -0.04], ["Ga", 0.04, -2.89, -2.91]], "0": [["As", 1.6, 1.6, -1.59], ["As", -1.45, -1.45, -1.86], ["As", 1.86, -1.45, 1.45], ["As", -1.45, 1.86, 1.45], ["Ga", -2.72, 0.2, 2.71], ["Ga", -2.72, -2.72, -0.2], ["Ga", 0.2, -2.72, 2.72], ["Ga", -2.75, 3.07, -0.16], ["Ga", 3.08, -2.75, -0.16], ["Ga", 0.16, -2.75, -3.08], ["Ga", 0.16, 3.07, 2.76], ["Ga", -2.75, 0.16, -3.08], ["Ga", 3.08, 0.16, 2.76], ["Ga", 0.13, 2.98, -2.98], ["Ga", 2.98, 0.13, -2.98], ["Ga", 2.99, 2.98, -0.12]]}}}, "notes": {"on all the methods": ["Charges from +2 to 0 were calculated, in a supercell of 64 atoms whose images lie 11.3 Å apart. There, at one mean-value k-point, away from Γ, VASP relaxed 30 defect structures with PBEsol, and then, with r²SCAN, the best at each charge that the defect held. A relaxation stops, often at its first step in the second functional, once it is predicted to gain under 4 meV more in the first or 8 meV in the second (16 after its first step), and that gain is counted. One that runs out of steps may have up to 50 meV left. The size correction (after Kumagai and Oba) uses a static permittivity of 13.1. Of the structures in PBEsol, 20 began from random distortions, at charges of +2, +1 and 0. Where PBEsol left other forms near the best there, the lowest few were relaxed in r²SCAN too. That stage found no clearly lower state that is counted. Since the first supercell's size can decide between close structures, one more of them, at a charge of 0, was relaxed in r²SCAN in a larger one too. No clearly lower state came of that.", "Spin–orbit coupling is left out, and could move a level in the 6p shell of Bi by half an eV or more, though hardly one in its 6s shell. No run was made at a negative charge, since the search stops where PBEsol shows no level of the defect's own for more electrons, so such a state isn't ruled out.", "Only the nearest neighbours are listed, so longer bonds may be left out.", "Every value leaves out spin–orbit coupling, which in r²SCAN narrows the host's gap by 0.10 eV (10%).", "The host was relaxed with its symmetry kept. On a coarser k-mesh that both codes took, VASP's gap with the supercell's PAW files differs from our DFT code's in HSE06 by −0.015 eV (−1.0%), and in DD-RSH-CAM by −0.066 eV (−3.8%). The conduction-band bottom is set by our DFT code's gap, so depths below it from VASP's cells would change by as much against VASP's own.", "DD-RSH-CAM's share of exact exchange comes from the electronic permittivity in r²SCAN, and wasn't made self-consistent. Fitted to the screening in the random-phase approximation on r²SCAN's bands, its inverse range is 1.20 Å⁻¹.", "The search can still miss a lower structure. In 91 settled defects of a random sample, twelve further random starting structures at each charge that they held lowered the least energy at some Fermi level by over 0.1 eV in 11, in r²SCAN's first supercell. The median of those falls was 0.4 eV (17% of the gap), and the largest 1.9 eV. Counting unstable charges too, 27 of 424 states fell by over 0.1 eV. This record's values include no such further random structures.", "To scale any error here, 0.1 eV is 6.7% of this crystal's gap in HSE06. The tests and other runs of ours that the methods' notes cite mostly used earlier builds of the programs."], "on r²SCAN": ["Aligned by the mean electrostatic potential, HSE06's valence-band top lies 0.17 eV below r²SCAN's, and its conduction-band bottom 0.25 eV above r²SCAN's, whose gap is 1.06 eV with the supercell's settings. Unless it is said below, a deep level stays put while those edges move, so its depth changes by that edge's shift.", "With r²SCAN, VASP also relaxed the states that are stable or nearly so in a larger supercell, of 128 atoms whose images lie 16.0 Å apart, and corrected them likewise. That changed their energies by −0.01 eV at +2, −0.01 eV at +1 and +0.08 eV at 0. In that cell they and the perfect crystal were last relaxed with four k-points in place of one, which by itself changed their energies by up to 0.03 eV. The results include those changes, while the structures and the relaxation that follows a capture are the first cell's. Any other charge takes the change of the nearest one that was repeated. Counting from the valence-band top, the first cell alone gave (+2/+1) at 0.31 eV; (+1/0) at 0.77 eV.", "At a charge of +2, it has 4 As at 2.70 Å, where Al had 4 As at 2.45 Å. At a charge of +1, with one unpaired electron and 80% of the atoms' spin on four As, it has 4 As at 2.74 Å, where Al had 4 As at 2.45 Å. At a charge of 0, it has 4 As at 2.77 Å, where Al had 4 As at 2.45 Å, and lies 0.3 Å off the site.", "These energies put the crystal 2 meV per atom above its competing phases of other formulas, which is within the functional's error, so it is taken as level with them, which narrows the chemical potentials' range or fixes them.", "At a charge of 0 the defect can capture a hole from the valence-band top, which frees 0.87 eV. The atoms then move, by 4.9 amu^½ Å in mass-weighted distance, and give 0.18 eV to phonons, so the emission peaks at 0.69 eV. By the forces that set off that motion, the phonons' mean energy is 21 meV, and so the Huang–Rhys factor is 8.9. That makes the band 0.14 eV wide at half its height in the cold, and 0.23 eV at 300 K. The two states' parabolas cross 0.65 eV up, which is the classical barrier to capture without light. Any error in HSE06's gap passes into these energies. Stiff modes rule the phonons' mean energy, so the Huang–Rhys factor is a lower bound. In our tests of an earlier version of this method in GaN, emission peaks were 0.15 to 0.9 eV too low, or 4 to 26% of its gap.", "The chemical potentials rest on energies at 0 K in r²SCAN, by our DFT code, of the elements, the host and any competing phases, each relaxed within its symmetry and searched for lower magnetic states in small cells. Those phases were picked from lists of known and predicted crystals by earlier calculations and learned potentials' estimates, so one may have been missed. Unmeasured cells that seem to be only the host with a little of the guest weren't counted.", "The formation energy depends only on the difference between the two chemical potentials, and other pairs may give the same.", "The potentials depend on a compound of which our lists have no measured structure. If it isn't really so stable, the defect would usually cost less."], "on HSE06": ["Our DFT code then relaxed the perfect cell and three of the defect's structures in HSE06, on the same lattice. The perfect cell's atoms hardly moved. The valence-band top and the gap of 1.48 eV are HSE06's by our DFT code for the crystal's own cell, whose atoms were relaxed likewise, but on a k-mesh and with its symmetry kept. That hardly changed the gap.", "At each structure's end our DFT code searched for a lower electronic state, with the net spin free. The atoms were held in that search, so it can miss a state that is lower only once they have moved. For the states that count it found none more than 0.03 eV lower.", "With r²SCAN, VASP also relaxed the states that are stable or nearly so in a larger supercell, of 128 atoms whose images lie 16.0 Å apart, and corrected them likewise. That changed their energies by −0.01 eV at +2, −0.01 eV at +1 and +0.08 eV at 0. In that cell they and the perfect crystal were last relaxed with four k-points in place of one, which by itself changed their energies by up to 0.03 eV. HSE06 wasn't run in that cell, and its energies at those charges are given the same changes. Any other charge takes the change of the nearest one that was repeated.", "As the Fermi level rises through the gap, the defect's charge goes from +2 to +1, then 0. (+2/+1) lies 0.41 eV above the valence-band top and 1.07 eV below the conduction-band bottom. (+1/0) lies 0.92 eV above the valence-band top and 0.57 eV below the conduction-band bottom. No negative state was found to be stable in the gap.", "Counting from the valence-band top, the study from r²SCAN's energies, in the same gap, has (+2/+1) at 0.30 eV; (+1/0) at 0.87 eV.", "At a charge of +2, it has 4 As at 2.66 Å, where Al had 4 As at 2.45 Å. At a charge of +1, with one unpaired electron and 63% of the atoms' spin on four As, it has 4 As at 2.72 Å, where Al had 4 As at 2.45 Å. At a charge of 0, it has 4 As at 2.75 Å, where Al had 4 As at 2.45 Å.", "The defect's own relaxation in HSE06 gained 0.01 eV at +2, 0.00 eV at +1 and 0.01 eV at 0.", "At a charge of 0 the defect can capture a hole from the valence-band top, which frees 0.92 eV. The atoms then move, by 4.5 amu^½ Å in mass-weighted distance, and give 0.16 eV to phonons, so the emission peaks at 0.76 eV. By the forces that set off that motion, the phonons' mean energy is 22 meV, and so the Huang–Rhys factor is 7.2. That makes the band 0.14 eV wide at half its height in the cold, and 0.22 eV at 300 K. The two states' parabolas cross 0.92 eV up, which is the classical barrier to capture without light. Any error in HSE06's gap passes into these energies. Stiff modes rule the phonons' mean energy, so the Huang–Rhys factor is a lower bound. This hybrid's light, as it's calculated here, wasn't checked against measurement."], "on DD-RSH-CAM": ["Our DFT code then relaxed the perfect cell and three of the defect's structures in DD-RSH-CAM, on the same lattice. The perfect cell's atoms moved by up to 0.01 Å, which gained 0.00 eV, and the defect's structures were given the same moves beforehand. The valence-band top and the gap of 1.71 eV are DD-RSH-CAM's by our DFT code for the crystal's own cell, whose atoms were relaxed likewise, but on a k-mesh and with its symmetry kept. That hardly changed the gap. DD-RSH-CAM's share of exact exchange falls from 100% at short range to 9% at long range, which is the inverse of the crystal's electronic permittivity, and is half way between at 0.4 Å.", "At each structure's end our DFT code searched for a lower electronic state, with the net spin free. The atoms were held in that search, so it can miss a state that is lower only once they have moved. For the states that count it found none more than 0.03 eV lower.", "With r²SCAN, VASP also relaxed the states that are stable or nearly so in a larger supercell, of 128 atoms whose images lie 16.0 Å apart, and corrected them likewise. That changed their energies by −0.01 eV at +2, −0.01 eV at +1 and +0.08 eV at 0. In that cell they and the perfect crystal were last relaxed with four k-points in place of one, which by itself changed their energies by up to 0.03 eV. DD-RSH-CAM wasn't run in that cell, and its energies at those charges are given the same changes. Any other charge takes the change of the nearest one that was repeated.", "As the Fermi level rises through the gap, the defect's charge goes from +2 to +1, then 0. (+2/+1) lies 0.46 eV above the valence-band top and 1.25 eV below the conduction-band bottom. (+1/0) lies 0.94 eV above the valence-band top and 0.76 eV below the conduction-band bottom. No negative state was found to be stable in the gap.", "Counting from the valence-band top, the study from r²SCAN's energies, in HSE06's gap of 1.5 eV, has (+2/+1) at 0.30 eV; (+1/0) at 0.87 eV. That puts (+2/+1) 1.18 eV and (+1/0) 0.61 eV below HSE06's conduction-band bottom.", "At a charge of +2, it has 4 As at 2.67 Å, where Al had 4 As at 2.44 Å. At a charge of +1, with one unpaired electron and 63% of the atoms' spin on four As, it has 4 As at 2.73 Å, where Al had 4 As at 2.44 Å. At a charge of 0, it has 4 As at 2.76 Å, where Al had 4 As at 2.44 Å, and lies 0.3 Å off the site.", "The defect's own relaxation in DD-RSH-CAM gained 0.00 eV at +2, 0.00 eV at +1 and 0.01 eV at 0.", "At a charge of 0 the defect can capture a hole from the valence-band top, which frees 0.94 eV. The atoms then move, by 5.1 amu^½ Å in mass-weighted distance, and give 0.17 eV to phonons, so the emission peaks at 0.78 eV. By the forces that set off that motion, the phonons' mean energy is 22 meV, and so the Huang–Rhys factor is 7.6. That makes the band 0.14 eV wide at half its height in the cold, and 0.22 eV at 300 K. The two states' parabolas cross 0.92 eV up, which is the classical barrier to capture without light. Any error in DD-RSH-CAM's gap passes into these energies. Stiff modes rule the phonons' mean energy, so the Huang–Rhys factor is a lower bound. This hybrid's light, as it's calculated here, wasn't checked against measurement."]}, "run_times": ["HSE06 single point, with a search for lower states, in our DFT code, 2 runs (64 atoms): 180 to 380 s each on 8 vCPUs (AMD EPYC).", "HSE06 relaxation, with a search for lower states, in our DFT code, 4 runs (64 atoms): 117 to 1,848 s each on 8 vCPUs (AMD EPYC, Intel Xeon).", "HSE06 band edges of the host in our DFT code, 2 runs (16 atoms): 17 to 40 s each on 16 vCPUs (AMD EPYC, Intel Xeon).", "HSE06 relaxation of the host's own cell in our DFT code (16 atoms): 37 s on 16 vCPUs (Intel Xeon).", "DD-RSH-CAM single point, with a search for lower states, in our DFT code, 2 runs (64 atoms): 259 to 489 s each on 8 vCPUs (AMD EPYC).", "DD-RSH-CAM relaxation, with a search for lower states, in our DFT code, 4 runs (64 atoms): 169 to 1,735 s each on 8 vCPUs (AMD EPYC, Intel Xeon).", "DD-RSH-CAM band edges of the host in our DFT code (16 atoms): 20 s on 16 vCPUs (AMD EPYC).", "DD-RSH-CAM relaxation of the host's own cell in our DFT code (16 atoms): 61 s on 8 vCPUs (AMD EPYC).", "DD-RSH-CAM band edges of the host in our DFT code (16 atoms): 48 s on 8 vCPUs (AMD EPYC).", "HSE06 single point of a reference in our DFT code, 2 runs (1 to 2 atoms): 11 to 16 s each on 8 vCPUs (AMD EPYC).", "r²SCAN single point, with a search for lower states, in our DFT code, 4 runs (64 atoms): 52 to 248 s each on 8 vCPUs (AMD EPYC, Intel Xeon).", "r²SCAN single point of a reference in our DFT code, 2 runs (1 to 2 atoms): 2 to 3 s each on 8 vCPUs (AMD EPYC).", "G₀W₀ of the host in our DFT code (16 atoms): 36 s on 16 vCPUs (Intel Xeon).", "G₀W₀ of a doped supercell in our DFT code, 2 runs (64 atoms): 79 to 81 s each on 16 vCPUs (AMD EPYC)."]}